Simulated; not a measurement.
{"formula": "Cs2NaAlH6", "space_group": "R-3m", "property": "relaxed structure and formation energy", "method": {"name": "r²SCAN", "program": "dft", "known_error": "On compounds other than oxides and halides in our tests, it missed measured formation enthalpies by 0.06 eV per atom and volumes by 1.6% on average. Its competing phases and elements may have used any of our builds. Put on one zero, their energies agreed within 0.13 meV per atom in nine of ten, but about one magnetic run in fifty ended in another state."}, "notes": ["A learned potential took the relaxation's first steps, and DFT finished it. No distortion of lower symmetry was looked for, except any that an order of spins or orbitals brings, so the crystal may be unstable against one.", "The hull is built from a list of measured and predicted phases of these elements, in the same method. Most of those were relaxed by a learned potential and then loosely by DFT, which in a few left the potential's cell as it was.", "The formation energy leaves out zero-point energy, which matters with so much hydrogen.", "A label such as Cs1 counts that element's sites, in the structure's order.", "The formation energy is relative to bcc Cs, bcc Na, fcc Al and H₂ molecules.", "The gap in r²SCAN is typically 20 to 30% too narrow, by our tests."], "caution": "Some of these results are doubtful; see the notes after them.", "values": {"formation_energy_eV_per_atom": -0.337, "energy_above_hull_meV_per_atom": 0, "cohesive_energy_eV_per_atom": 2.34, "band_gap_eV": 3.12, "gap_is_direct": false, "least_direct_gap_eV": 3.27, "density_g_per_cm3": 3.29, "volume_Å3_per_atom": 16.26, "magnetic_order": "none", "dimensions_of_bonding": 3, "is_polar": false, "nearest_neighbours_Å": {"Al–H": 1.77, "Na–H": 2.3, "Cs–H": 3.05}, "neighbours": {"Cs1": "12 H (3 at 3.05, 6 at 3.09 and 3 at 3.18 Å) [distorted CsH₁₂ anticuboctahedron]", "Cs2": "12 H (6 at 3.12 and 6 at 3.24 Å) [distorted CsH₁₂ cuboctahedron]", "Na": "6 H (3 at 2.30 and 3 at 2.35 Å) [NaH₆ octahedron, angles 65 to 100°]", "Al1 and Al2": "6 H at 1.77 to 1.79 Å [AlH₆ octahedron]", "H1 and H2": "1 Al at 1.77 to 1.79 Å, 1 Na at 2.30 to 2.35 Å and 4 Cs at 3.05 to 3.24 Å"}, "shortest_distances_of_other_pairs_Å": {"Na–Al": 2.85, "Cs–Na": 3.59, "Cs–Al": 3.73}, "lowest_mixture_of_other_formulas": [{"formula": "Cs2AlH5", "space_group": "Pmn2_1", "share_of_atoms": 0.8, "formation_energy_eV_per_atom": -0.328, "structure_is_by_analogy": true}, {"formula": "NaH", "space_group": "Fm-3m", "share_of_atoms": 0.2, "formation_energy_eV_per_atom": -0.288, "structure_is_from": "the Materials Project"}], "energy_above_that_mixture_meV_per_atom": -17}, "structure": {"cell": {"a": 6.147, "c": 29.805}, "sites": [["Cs", "6c", 0, 0, 0.1285], ["Cs", "6c", 0, 0, 0.2838], ["Na", "6c", 0, 0, 0.4042], ["Al", "3a", 0, 0, 0], ["Al", "3b", 0, 0, 0.5], ["H", "18h", 0.1342, 0.8658, 0.4649], ["H", "18h", 0.1383, 0.8617, 0.034]], "relaxed_in": "r²SCAN", "before_relaxation": {"source": "a guess, made by putting other elements into another crystal's structure, and relaxing or resizing it with learned potentials", "space_group": "R-3m", "cell": {"a": 6.163, "c": 29.723}, "sites": [["Cs", "6c", 0, 0, 0.1294], ["Cs", "6c", 0, 0, 0.2845], ["Na", "6c", 0, 0, 0.4039], ["Al", "3a", 0, 0, 0], ["Al", "3b", 0, 0, 0.5], ["H", "18h", 0.1337, 0.8663, 0.4646], ["H", "18h", 0.1383, 0.8617, 0.0343]]}}, "notes_on_the_results": {"notes": ["Through its 6 H, Na shares a face with 1 Al, and corners with 3 Al. Through its 6 H, Al1 shares corners with 6 Na. Through its 6 H, Al2 shares faces with 2 Na. That count leaves out Cs.", "Learned potentials relaxed some other structures of this formula and put them higher, and DFT didn't calculate them, so one may still be lower. The nearest is in space group Fm-3m, and is estimated to lie about 15 meV per atom higher.", "The relaxed crystal is itself among the listed phases, one built by analogy with a form of Cs₂NaAlF₆.", "No moments survive from a start with parallel spins.", "The band gap is indirect, from the zone-boundary point k = (0, 0.5, 1) to Γ. The least direct gap lies at Γ. Here k is in the reciprocal axes of the conventional cell."]}, "run_times": {"relaxation_and_ground_state": ["The learned potential PET-MAD, first guess at the structure, which DFT may not use (20 atoms): 14 s on 4 vCPUs (Intel Xeon).", "r²SCAN single point, 2 runs (20 atoms): 5 s (108 k-points) and 8 s (32 k-points, spin-polarised) on 4 vCPUs.", "r²SCAN relaxation (20 atoms, 32 k-points, 5 steps): 6 s on 4 vCPUs (AMD EPYC).", "r²SCAN single point with band energies (20 atoms, 32 k-points, bands at 39 k-points): 9 s on 16 vCPUs (Intel Xeon).", "r²SCAN single point with band energies (20 atoms, 32 k-points, bands at 19 k-points): 13 s on 4 vCPUs (Intel Xeon).", "Together these used 5.5 vCPU-minutes."]}}